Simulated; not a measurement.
{"formula": "Sr5CaZn6", "space_group": "Cmmm", "property": "optical response and colour of a metal", "method": {"name": "r²SCAN", "program": "our DFT code", "known_error": "In our tests on 21 metals, its reflectance near 633 nm missed the measured one by 4 percentage points in the median, but by 19 to 28 in copper, TiN and AuAl₂, and in an earlier test by 38 in VN."}, "notes": ["The spectrum is that of independent particles, without local fields or spin–orbit coupling. The free electrons' damping isn't calculated, but taken as 0.1 eV. The transitions between bands are smeared by 0.1 eV, and their lifetimes, which would smooth peaks and dips, are left out.", "A reflectance is a flat surface's at normal incidence, and the colour is that of its mirror reflection in daylight. They and ε are means over polarisations. The film is free-standing and has that mean ε, and the sunlight is AM1.5G. The sphere is far smaller than the wavelength, and a value for a range is a mean over photon energy. The dip is the lowest clear local minimum from 390 to 750 nm, and its place is only rough.", "The lowest plasmon is taken as the first energy at which ε₁ rises through zero with an ε₂ under 2, or under 5 if that zero is sharp. The strongest peak of energy loss can lie far higher. Over 8 eV ε₁ often grazes zero, so the plasmon can be many eV wide, and another zero could have counted. Its energy hasn't been tested against measurement."], "structure": {"cell": {"a": 5.439, "b": 16.335, "c": 7.675}, "sites": [["Sr", "2a", 0, 0, 0], ["Sr", "4i", 0, 0.3321, 0], ["Sr", "4j", 0, 0.3336, 0.5], ["Ca", "2d", 0, 0, 0.5], ["Zn", "4l", 0, 0.5, 0.2623], ["Zn", "8n", 0, 0.1624, 0.2574]], "relaxed_in": "r²SCAN", "starting_structure": "a calculated one from the Alexandria database"}, "values": {"unscreened_plasma_energy_of_free_electrons_eV": 4.48, "least_unscreened_plasma_energy_over_polarisations_eV": 4.27, "polarisation_of_plasmon_and_onset": "none, as they are those of the mean ε", "lowest_plasmon_eV": 9.47, "interband_onset_eV": null, "reflectance_percent": {"450 nm": 61, "550 nm": 62, "633 nm": 59, "650 nm": 58}, "permittivity_at_633_nm": {"ε1": -6.6, "ε2": 12}, "dip_in_reflectance": {"wavelength_nm": 690, "reflectance_percent": 56}, "interband_ε2": {"0.5 eV": 66, "0.75 eV": 42, "1 eV": 16, "1.25 eV": 9.4, "1.5 eV": 7.4, "2 eV": 12, "3 eV": 3.9, "5 eV": 4.4}, "plasmonic_quality_−ε1/ε2_at_633_nm": 0.54, "colour_CIELAB": {"L*": 83, "a*": -1, "b*": 0, "C*": 1}, "sunlight_absorbed_by_an_opaque_piece_percent": 31, "daylight_through_a_10_nm_film_percent": 38, "width_of_hyperbolic_range_eV": 0.0, "absorption_of_a_small_sphere_in_water_um2_per_um3": {"400 to 700 nm": 37, "700 to 1350 nm": 7.6}, "mean_interband_ε2_from_800_to_2500_nm": 26}, "ground_state": {"method": "r²SCAN", "program": "our DFT code", "energy_above_hull_meV_per_atom": 47, "magnetic_order": "none"}, "repeats": [{"of": "a metal's optical spectrum", "report": ["Where the record gives no value, any figure that this repeat has for it isn't a value either.", "Optical spectrum by independent particles, in VASP with r²SCAN, on the structure that r²SCAN relaxed in our DFT code, without local fields or spin–orbit coupling. It takes from our DFT code what the highest bands add to ε₁. The free electrons' damping isn't calculated, but taken as 0.1 eV. VASP smears the transitions by 0.25 eV, against 0.1 in our DFT code, so more of the lowest ones' absorption can show at 0.5 eV. VASP's usual k-meshes left some of the spectrum's values unsettled, so they are all from a denser run.", "The free electrons' plasma energy is 4.26 eV (4.4 along a, 4.3 along b and 4.1 along c). With the other transitions, the lowest plasmon lies at 9.46 eV, where the mean ε₁ rises through zero and ε₂, with the free electrons' part, is 0.57.", "The transitions between bands give a mean ε₂ of 82 at 0.5 eV, 17 at 1 eV, 11 at 2 eV, 4.4 at 3 eV and 4.2 at 5 eV. Up to 8 eV, it has a peak of 1.8 at 7.2 eV. It is already over 1 at 0.3 eV, the lowest energy that is looked at, so no onset is given. A clear window, in which it stays under 1 just above the plasmon, is looked for only where the plasmon lies under 5 eV.", "At 633 nm (1.96 eV) the mean ε is −5.9 + 11i, so that −ε₁/ε₂ is 0.54, and a flat surface reflects 58%, as a mean over polarisations.", "It reflects 59% at 450 nm, 61% at 550 nm and 58% at 650 nm, with a dip to 57% at 646 nm. In daylight that is a lightness L* of 82, with a* = −3 (red is positive and green negative) and b* = 1 (yellow is positive and blue negative), for a chroma of 3.", "An opaque piece absorbs 32% of sunlight (AM1.5G), and a free film 10 nm thick, with its ε averaged over directions, would pass 39% of daylight.", "A sphere of it in water, far smaller than the wavelength, has a cross-section for absorption, in μm² for each μm³, of 37 from 400 to 700 nm and 7.2 from 700 to 1350 nm, as means over photon energy. It has no strong, clear peak between 0.5 and 5 eV, but rises to 116 by 5 eV. The sphere's plasmon needs ε₁ near −3.5 and a small ε₂.", "From 800 to 2500 nm the transitions between bands give a mean ε₂ of 26. Within that range their ε₂ is 82 at 0.5 eV, 40 at 0.75 eV, 17 at 1 eV, 10 at 1.25 eV and 9.4 at 1.5 eV.", "Between 0.3 and 8 eV, ε₁ has opposite signs for two polarisations over no range that is 0.05 eV wide, so it isn't hyperbolic.", "These values are from the mean of the spectra on several k-meshes, whose plasma energies are 4.3, 4.3 and 4.3 eV."]}], "notes_on_the_results": {"notes": ["The free electrons' plasma energy is 4.48 eV (4.3 along a, 4.6 along b and 4.6 along c). With the transitions between bands, the lowest plasmon lies at 9.47 eV, where the mean ε₁ rises through zero and ε₂, with the free electrons' part, is 0.52.", "Up to 8 eV, the mean ε₂ of the transitions between bands has local peaks of 12 at 1.9 eV, 5.0 at 4.8 eV and 1.9 at 7.3 eV. It is already over 1 at 0.3 eV, the lowest energy that is looked at, so no onset is given. A clear window, in which it stays under 1 just above the plasmon, is looked for only where the plasmon lies under 5 eV.", "Between 0.5 and 5 eV, a small sphere of it in water absorbs with its most prominent peak at 3.19 eV, where its cross-section for each volume is 95 μm² per μm³ and ε is −3.0 + 3.5i for the polarisation that absorbs most. By 5 eV that cross-section has risen further, to 115. The sphere's plasmon needs ε₁ near −3.5 and a small ε₂."]}, "run_times": {"this_property": ["Our DFT code, r²SCAN single point with independent-particle optics (12 atoms, 200 k-points, 100-point k-mesh for the optics, 190 bands, k·p interpolation between the k-points): 2.2 min on 4 vCPUs (AMD EPYC)."]}}